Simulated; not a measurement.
{"formula": "K2FeAlB2P4O16(OH)2", "space_group": "P1", "property": "effective masses", "method": {"name": "r²SCAN+U without spin–orbit coupling or phonons, as the bare bands' conductivity masses, averaged over each edge's carriers at 300 K", "program": "The DFT code and BoltzTraP2 26.3.1"}, "notes": ["A carrier's mass is the harmonic mean over directions.", "The distance to the next band is the least at one k-point, among the states within 0.1 eV of the edge.", "The moments are held in their order, which a real crystal may have lost at 300 K. Another order, even of nearly the same energy, can halve or double a heavy mass.", "Values are capped at 50 mₑ. A heavier mass is only rough, and the interpolation's noise can make it far too light.", "These masses can depend strongly on the U, and with the same U two codes differed by a quarter in one of our tests. Real carriers in such a crystal may hop as small polarons, which are left out.", "The remaining notes are on the crystal's structure and ground state.", "In our tests on oxides, the gap in r²SCAN with a U missed measured ones by 0.5 eV on average, and was about as often too wide as too narrow.", "r²SCAN+U can choose the wrong magnetic order, or give one to a crystal that really has none."], "caution": "Some of these results are doubtful; see the notes after them.", "values": {"electron_mass_mₑ": "over 50", "electron_masses_by_direction_mₑ": {"at 2° from [110]": "over 50", "at 23° from [1−10]": "over 50", "normal to the ab plane": "over 50"}, "electron_density_of_states_mass_mₑ": 26, "effective_density_of_conduction_states_at_300_K_per_cm3": 3.2e+21, "distance_to_the_next_conduction_band_of_its_spin_eV": 0.04, "hole_mass_mₑ": 8.6, "hole_masses_by_direction_mₑ": {"at 4° from a": 3.7, "at 11° from the normal to the ab plane": 16, "at 11° from b": "over 50"}, "hole_density_of_states_mass_mₑ": 8.5, "effective_density_of_valence_states_at_300_K_per_cm3": 6.2e+20, "distance_to_the_next_valence_band_of_its_spin_eV": 0.03}, "structure": {"cell": {"a": 5.1, "b": 8.078, "c": 8.261, "alpha": 86.55, "beta": 80.58, "gamma": 86.55}, "sites": [["K", "1a", 0, 0, 0], ["K", "1a", 0.4486, 0.6517, 0.2289], ["Fe", "1a", 0.9879, 0.5196, 0.9286], ["Al", "1a", 0.4567, 0.1288, 0.3072], ["H", "1a", 0.2174, 0.5506, 0.6304], ["H", "1a", 0.2898, 0.208, 0.5946], ["B", "1a", 0.5978, 0.0624, 0.6673], ["B", "1a", 0.8523, 0.5936, 0.5602], ["P", "1a", 0.4991, 0.2611, 0.9343], ["P", "1a", 0.5217, 0.7474, 0.8138], ["P", "1a", 0.9255, 0.9138, 0.4161], ["P", "1a", 0.94, 0.3809, 0.3055], ["O", "1a", 0.0336, 0.5286, 0.6726], ["O", "1a", 0.1804, 0.9785, 0.3205], ["O", "1a", 0.2171, 0.3157, 0.3338], ["O", "1a", 0.2189, 0.3136, 0.9002], ["O", "1a", 0.2724, 0.6811, 0.9151], ["O", "1a", 0.4371, 0.1367, 0.5465], ["O", "1a", 0.4441, 0.93, 0.7649], ["O", "1a", 0.4809, 0.1286, 0.0762], ["O", "1a", 0.5944, 0.6517, 0.6522], ["O", "1a", 0.6514, 0.4087, 0.9642], ["O", "1a", 0.6611, 0.1815, 0.7784], ["O", "1a", 0.692, 0.9328, 0.321], ["O", "1a", 0.7525, 0.7371, 0.9097], ["O", "1a", 0.7664, 0.2471, 0.2709], ["O", "1a", 0.7857, 0.4652, 0.461], ["O", "1a", 0.8529, -0.0022, 0.5825], ["O", "1a", 0.9705, 0.5195, 0.1682], ["O", "1a", 0.9907, 0.726, 0.4536]], "relaxed_in": "r²SCAN+U (U = 2.5 eV on Fe)", "starting_structure": "a calculated one from the Materials Project"}, "ground_state": {"method": "r²SCAN+U", "program": "dft", "energy_above_hull_meV_per_atom": 0, "magnetic_order": "antiferromagnetic"}, "notes_on_the_results": {"notes": ["Electrons: 880 mₑ at 2° from [110], 5200 at 23° from [1−10] and 26000 normal to the ab plane, with a harmonic mean of 2200. Their density-of-states mass, with all bands and valleys, is 25.6 mₑ. At the edge's own wavevector, the next band of its spin lies 0.05 eV higher. Among the states within 0.1 eV of the edge, that vertical distance falls to about 0.04 eV.", "Holes: 3.70 mₑ at 4° from a, 16.3 at 11° from the normal to the ab plane and 66 at 11° from b, with a harmonic mean of 8.64. Their density-of-states mass, with all bands and valleys, is 8.51 mₑ. At the edge's own wavevector, the next band of its spin lies 0.18 eV lower. Among the states within 0.1 eV of the edge, that vertical distance falls to about 0.03 eV.", "The magnetic cell is twice as large as the crystal's primitive cell. That folds the bands, so the next band can be the same one, brought from another wavevector."], "on_the_method": {"known_error": "We have no test on magnets or on bands as narrow as its electrons' and holes', whose masses depend strongly on the functional and the U, and whose real carriers often hop as small polarons."}}, "run_times": {"this_property": ["r²SCAN+U single point with band energies, 8 runs (60 atoms, 64 k-points, spin-polarised): from 85 s (bands at 2 k-points) to 8.2 min (bands at 160 k-points) on 16 vCPUs (Intel Xeon), summing to 43 min.", "BoltzTraP2, band interpolation and Boltzmann transport (60 atoms, 24 bands, 318 irreducible k-points): 5 s on 4 vCPUs (Intel Xeon).", "Together these used 11 vCPU-hours."]}}